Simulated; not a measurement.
{"material": "Ba(110) on MoC(10−11) (tungsten carbide structure)", "family": "metal films on conducting carbides and nitrides", "design": {"metal": "Ba(110)", "substrate": "MoC(10-11)"}, "interface": "Ba(110) on MoC(10−11) (tungsten carbide structure)", "metal_structure": "bcc", "model": "A clean film on a clean face, at 0 K. It is strained to a common cell with at least six of its atoms to a layer, and never to a smaller one or a multiple of that, even where the two lattices match, so it usually meets the face at many different sites. The work of adhesion is the work to part them, or twice the metal's surface energy if that is less. The contact angle follows from it by the Young–Dupré equation.", "method": "r²SCAN+rVV10 with PAW at 450 eV, in the DFT code. The learned potential PET-MAD searched for the face's reconstruction and the film's placing, and DFT relaxed the lowest that it found, with the ceramic's lower half held and the film's outer layers rigid. There is no dipole correction. Each material's crystal and surface energy, and an insulator's band edges, were calculated once beforehand, and aren't among this design's timed runs.", "check_against_measurements": {"summary": "The work of adhesion was compared with published wetting, mostly read at second hand (Samsonov 1980, Xiao 1996, Nicholas 1998, Frage 2002, and others). Nearly all is of liquid drops, whose works were divided by 0.78, the median ratio of the liquids' measured tensions to the calculated surface energies. Only six pairs on these crystals were scored, too few for a verdict. Changes between Ag, Cu, Co and Ni on TiN were 0.89 J/m² off, against 1.68 for predicting none. The one change of substrate was 2.7 J/m² off, against a single doubtful angle for Co on ZrN, so the least change is supported only for a change of metal. On TiN and TiC, Ag, Cu, Co and Sn came out 0.5 to 1.2 J/m² too high. Pairs that reacted in the laboratory or were disputed were left out, though some are allowed here, such as Co on TiC. The angle was not scored, and the height is unchecked. Those six are all on the rock salt structure. Two that were found later, Cu on Mo₂C and Ag on Ti₂SnC, were missed by 0.1 and 0.2 J/m². The second was calculated to wet fully, so its value is just twice silver's surface energy. The other structures are unchecked, as are films of Sb, Bi and compounds.", "properties": {"work of adhesion": {"bar": "missed, with an error in a change of 1.30 J/m² where at most 0.45 was allowed, on 4 independent changes where 8 were needed", "least_change_taken_as_resolved": "1.5 J/m²"}}}, "caution": "Some of these results are doubtful; see the notes after them.", "work_of_adhesion_J_per_m2": 0.8, "work_to_part_J_per_m2": 1.78, "work_to_part_before_sides_relax_J_per_m2": 2.02, "work_to_part_by_PET_MAD_J_per_m2": 1.56, "given_back_as_sides_relax_J_per_m2": {"film": 0.22, "ceramic": 0.02}, "contact_angle_degrees": 0, "metal_surface_energy_J_per_m2": 0.4, "ceramic_surface_energy_mean_of_both_faces_J_per_m2": 3.87, "first_layer_above_highest_ceramic_atom_angstrom": 2.54, "first_layer_to_nearest_ceramic_atom": {"Ba–C": {"least_angstrom": 2.9, "mean_angstrom": 2.98, "film_atoms": 6, "film_atoms_near_the_least": 6, "near_means_within_angstrom": 0.35}, "Ba–Mo": {"least_angstrom": 3.06, "mean_angstrom": 3.18, "film_atoms": 6, "film_atoms_near_the_least": 5, "near_means_within_angstrom": 0.35}}, "in_the_top_angstrom_of_a_cell_of_the_bare_face": "1 Mo and 1 C", "area_angstrom2": 109.7, "film_principal_strains": [0.0659, -0.0329], "angle_as_laid_between_film_shortest_in_plane_bond_and_face_shortest_repeat_degrees": 33.0, "k_mesh": [3, 2, 1], "crystals": ["MoC is indexed in P-6m2, with a = 2.906 Å, c = 2.815 Å, as DFT relaxed it. It started from the Materials Project's entry mp-2305, which PET-MAD relaxed first."], "structure_relaxed_by_PET_MAD": {"cell_angstrom": [[-6.004, -5.424, 0.0], [11.222, -8.136, 0.0], [0.0, 0.0, 32.186]], "elements": ["C", "C", "C", "C", "C", "C", "C", "C", "C", "C", "Mo", "Mo", "Mo", "Mo", "Mo", "Mo", "Mo", "Mo", "Mo", "Mo", "C", "C", "C", "C", "C", "C", "C", "C", "C", "C", "Mo", "Mo", "Mo", "Mo", "Mo", "Mo", "Mo", "Mo", "Mo", "Mo", "C", "C", "C", "C", "C", "C", "C", "C", "C", "C", "Mo", "Mo", "Mo", "Mo", "Mo", "Mo", "Mo", "Mo", "Mo", "Mo", "C", "C", "C", "C", "C", "C", "C", "C", "C", "C", "Mo", "Mo", "Mo", "Mo", "Mo", "Mo", "Mo", "Mo", "Mo", "Mo", "C", "C", "C", "C", "C", "C", "C", "C", "C", "C", "Mo", "Mo", "Mo", "Mo", "Mo", "Mo", "Mo", "Mo", "Mo", "Mo", "Ba", "Ba", "Ba", "Ba", "Ba", "Ba", "Ba", "Ba", "Ba", "Ba", "Ba", "Ba", "Ba", "Ba", "Ba", "Ba", "Ba", "Ba", "Ba", "Ba", "Ba", "Ba", "Ba", "Ba"], "positions_angstrom": [[1.133, -10.462, 5.5], [4.135, -7.75, 5.5], [0.089, -7.75, 5.5], [2.048, -2.326, 5.5], [3.091, -5.038, 5.5], [-0.954, -5.038, 5.5], [-5.0, -5.038, 5.5], [-1.998, -2.326, 5.5], [5.179, -10.462, 5.5], [8.181, -7.75, 5.5], [3.301, -9.628, 5.746], [6.303, -6.916, 5.746], [2.257, -6.916, 5.746], [-1.789, -6.916, 5.746], [5.259, -4.204, 5.746], [1.213, -4.204, 5.746], [-2.832, -4.204, 5.746], [0.17, -1.492, 5.746], [7.346, -9.628, 5.746], [4.344, -12.341, 5.746], [2.307, -8.454, 7.317], [5.309, -5.742, 7.317], [1.264, -5.742, 7.317], [-2.782, -5.742, 7.317], [-1.738, -8.454, 7.317], [0.22, -3.03, 7.317], [7.397, -11.166, 7.317], [10.399, -8.454, 7.317], [6.353, -8.454, 7.317], [3.351, -11.166, 7.317], [1.307, -10.396, 7.6], [4.309, -7.683, 7.6], [0.263, -7.683, 7.6], [2.222, -2.259, 7.6], [3.265, -4.971, 7.6], [-0.781, -4.971, 7.6], [-4.826, -4.971, 7.6], [-1.824, -2.259, 7.6], [5.352, -10.396, 7.6], [8.354, -7.683, 7.6], [0.322, -9.217, 9.179], [3.324, -6.505, 9.179], [-0.722, -6.505, 9.179], [1.237, -1.081, 9.179], [2.28, -3.793, 9.179], [-1.765, -3.793, 9.179], [5.412, -11.929, 9.179], [8.414, -9.217, 9.179], [4.368, -9.217, 9.179], [7.37, -6.505, 9.179], [2.358, -8.431, 9.492], [5.361, -5.721, 9.493], [1.318, -5.725, 9.492], [-2.73, -5.72, 9.49], [-1.686, -8.435, 9.489], [0.273, -3.005, 9.489], [7.448, -11.144, 9.491], [10.45, -8.432, 9.495], [6.406, -8.434, 9.492], [3.404, -11.148, 9.492], [2.42, -9.969, 11.054], [5.429, -7.255, 11.077], [1.388, -7.255, 11.097], [-2.669, -7.253, 11.059], [4.384, -4.541, 11.079], [0.335, -4.544, 11.052], [-3.706, -4.538, 11.073], [-0.701, -1.825, 11.086], [6.476, -9.968, 11.072], [9.475, -7.251, 11.093], [0.387, -9.183, 11.389], [3.403, -6.475, 11.396], [-0.646, -6.487, 11.384], [1.302, -1.042, 11.387], [2.351, -3.77, 11.378], [-1.689, -3.757, 11.374], [5.482, -11.909, 11.395], [8.497, -9.185, 11.398], [4.443, -9.189, 11.376], [7.437, -6.484, 11.384], [6.463, -5.295, 12.952], [3.481, -8.023, 12.948], [-0.596, -8.007, 12.947], [1.378, -2.584, 12.956], [2.401, -5.293, 12.942], [-1.618, -5.308, 12.944], [-5.688, -5.294, 12.946], [-2.652, -2.569, 12.96], [4.504, -10.715, 12.958], [7.502, -8.021, 12.955], [2.468, -9.954, 13.131], [5.498, -7.26, 13.18], [1.461, -7.236, 13.203], [-2.637, -7.227, 13.143], [4.428, -4.494, 13.181], [0.372, -4.521, 13.128], [-3.606, -4.503, 13.169], [-0.627, -1.82, 13.191], [6.517, -9.962, 13.161], [9.513, -7.197, 13.199], [1.949, -3.95, 15.647], [-5.137, -5.011, 15.755], [6.334, -5.36, 15.811], [-0.915, -6.664, 15.626], [8.353, -9.345, 15.738], [4.02, -9.219, 15.663], [-1.244, -4.21, 19.387], [0.011, -0.279, 19.777], [2.602, -6.921, 19.429], [3.915, -2.94, 19.667], [6.311, -9.758, 19.653], [7.684, -5.728, 19.702], [1.354, -3.64, 23.144], [-3.519, -4.996, 23.144], [5.094, -6.352, 23.144], [0.222, -7.708, 23.144], [8.835, -9.064, 23.144], [3.963, -10.42, 23.144], [-1.083, -4.318, 26.686], [0.049, -0.249, 26.686], [2.658, -7.03, 26.686], [3.79, -2.962, 26.686], [6.399, -9.742, 26.686], [7.531, -5.674, 26.686]]}, "structure_relaxed_by_DFT": {"cell_angstrom": [[-6.004, -5.424, 0.0], [11.222, -8.136, 0.0], [0.0, 0.0, 32.186]], "elements": ["C", "C", "C", "C", "C", "C", "C", "C", "C", "C", "Mo", "Mo", "Mo", "Mo", "Mo", "Mo", "Mo", "Mo", "Mo", "Mo", "C", "C", "C", "C", "C", "C", "C", "C", "C", "C", "Mo", "Mo", "Mo", "Mo", "Mo", "Mo", "Mo", "Mo", "Mo", "Mo", "C", "C", "C", "C", "C", "C", "C", "C", "C", "C", "Mo", "Mo", "Mo", "Mo", "Mo", "Mo", "Mo", "Mo", "Mo", "Mo", "C", "C", "C", "C", "C", "C", "C", "C", "C", "C", "Mo", "Mo", "Mo", "Mo", "Mo", "Mo", "Mo", "Mo", "Mo", "Mo", "C", "C", "C", "C", "C", "C", "C", "C", "C", "C", "Mo", "Mo", "Mo", "Mo", "Mo", "Mo", "Mo", "Mo", "Mo", "Mo", "Ba", "Ba", "Ba", "Ba", "Ba", "Ba", "Ba", "Ba", "Ba", "Ba", "Ba", "Ba", "Ba", "Ba", "Ba", "Ba", "Ba", "Ba", "Ba", "Ba", "Ba", "Ba", "Ba", "Ba"], "positions_angstrom": [[1.133, -10.462, 5.5], [4.135, -7.75, 5.5], [0.089, -7.75, 5.5], [2.048, -2.326, 5.5], [3.091, -5.038, 5.5], [-0.954, -5.038, 5.5], [-5.0, -5.038, 5.5], [-1.998, -2.326, 5.5], [5.179, -10.462, 5.5], [8.181, -7.75, 5.5], [3.301, -9.628, 5.746], [6.303, -6.916, 5.746], [2.257, -6.916, 5.746], [-1.789, -6.916, 5.746], [5.259, -4.204, 5.746], [1.213, -4.204, 5.746], [-2.832, -4.204, 5.746], [0.17, -1.492, 5.746], [7.346, -9.628, 5.746], [4.344, -12.341, 5.746], [2.307, -8.454, 7.317], [5.309, -5.742, 7.317], [1.264, -5.742, 7.317], [-2.782, -5.742, 7.317], [-1.738, -8.454, 7.317], [0.22, -3.03, 7.317], [7.397, -11.166, 7.317], [10.399, -8.454, 7.317], [6.353, -8.454, 7.317], [3.351, -11.166, 7.317], [1.307, -10.396, 7.6], [4.309, -7.683, 7.6], [0.263, -7.683, 7.6], [2.222, -2.259, 7.6], [3.265, -4.971, 7.6], [-0.781, -4.971, 7.6], [-4.826, -4.971, 7.6], [-1.824, -2.259, 7.6], [5.352, -10.396, 7.6], [8.354, -7.683, 7.6], [0.322, -9.217, 9.179], [3.324, -6.505, 9.179], [-0.722, -6.505, 9.179], [1.237, -1.081, 9.179], [2.28, -3.793, 9.179], [-1.765, -3.793, 9.179], [5.412, -11.929, 9.179], [8.414, -9.217, 9.179], [4.368, -9.217, 9.179], [7.37, -6.505, 9.179], [2.359, -8.43, 9.49], [5.362, -5.72, 9.489], [1.319, -5.723, 9.49], [-2.729, -5.72, 9.488], [-1.686, -8.434, 9.488], [0.271, -3.008, 9.488], [7.449, -11.144, 9.489], [10.453, -8.431, 9.49], [6.405, -8.434, 9.489], [3.402, -11.148, 9.488], [2.402, -9.97, 11.052], [5.409, -7.262, 11.069], [1.366, -7.26, 11.09], [-2.685, -7.263, 11.064], [4.363, -4.548, 11.074], [0.32, -4.553, 11.059], [-3.728, -4.544, 11.066], [-0.721, -1.829, 11.075], [6.451, -9.974, 11.072], [9.456, -7.262, 11.085], [0.378, -9.185, 11.368], [3.388, -6.48, 11.374], [-0.66, -6.49, 11.369], [1.298, -1.049, 11.364], [2.342, -3.776, 11.364], [-1.7, -3.762, 11.364], [5.47, -11.907, 11.371], [8.478, -9.193, 11.373], [4.427, -9.192, 11.366], [7.432, -6.489, 11.364], [6.434, -5.309, 12.936], [3.459, -8.033, 12.959], [-0.616, -8.002, 12.961], [1.346, -2.614, 12.947], [2.383, -5.296, 12.954], [-1.652, -5.324, 12.94], [-5.696, -5.295, 12.956], [-2.672, -2.577, 12.963], [4.46, -10.716, 12.958], [7.486, -8.038, 12.953], [2.451, -9.962, 13.124], [5.494, -7.242, 13.152], [1.472, -7.23, 13.188], [-2.65, -7.222, 13.142], [4.445, -4.505, 13.163], [0.361, -4.518, 13.127], [-3.625, -4.502, 13.145], [-0.624, -1.812, 13.16], [6.508, -9.959, 13.155], [9.52, -7.208, 13.18], [2.001, -4.027, 15.66], [-5.372, -5.056, 15.824], [6.448, -5.393, 15.861], [-0.977, -6.612, 15.634], [8.317, -9.532, 15.718], [4.011, -9.094, 15.689], [-1.153, -4.15, 19.43], [0.054, -0.206, 19.73], [2.6, -6.983, 19.4], [3.855, -2.89, 19.6], [6.344, -9.686, 19.631], [7.658, -5.733, 19.676], [1.359, -3.633, 23.129], [-3.513, -4.989, 23.129], [5.1, -6.345, 23.129], [0.227, -7.701, 23.129], [8.841, -9.057, 23.129], [3.968, -10.413, 23.129], [-1.077, -4.311, 26.671], [0.054, -0.243, 26.671], [2.664, -7.023, 26.671], [3.795, -2.955, 26.671], [6.404, -9.735, 26.671], [7.536, -5.667, 26.671]]}, "work_of_adhesion_is_capped": "The calculated work to part is larger than the metal's own work of cohesion, so the work of adhesion is the latter. The work to part is the interface's, and a margin of under about 0.1 J/m² doesn't settle which would break first.", "notes_on_the_results": {"warnings": ["The first layer's atoms have moved sideways against one another by 1.3 Å in rms, so that layer has turned or rearranged under the rest of the film, and the results are for that structure. In PET-MAD this placing takes 1.56 J/m² to part, against a median of 1.49 for all 16."]}, "run_times": ["search of a film's placings with PET-MAD (124 atoms): 138 s on 16 vCPUs (AMD EPYC).", "r²SCAN+rVV10 relaxation of a slab, 5 runs (24 to 124 atoms): 52 to 414 s each on 16 vCPUs (AMD EPYC, Intel Xeon)."]}